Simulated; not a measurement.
{"formula": "MnInO3", "space_group": "P-1", "property": "band gap", "method": {"name": "HSE06, without phonons or spin–orbit coupling", "program": "dft", "known_error": "In our tests on 44 magnetic insulators of 3d metals, HSE06 missed the measured gap, mostly an edge of absorption, by 0.7 eV on average, and was usually too wide."}, "notes": ["Excitations within a partly filled d shell can absorb light far below this gap.", "HSE06 with spin–orbit coupling isn't set up here for magnets.", "Spin–orbit coupling, which is left out, may change this gap.", "Coordinates of k are in the reciprocal axes of the conventional cell.", "The remaining notes are on the crystal's structure and ground state.", "Another structure of this formula, one from the Materials Project in space group P6_3cm, lies 55 meV per atom below the crystal.", "r²SCAN+U can choose the wrong magnetic order, or give one to a crystal that really has none."], "structure": {"cell": {"a": 5.153, "b": 5.301, "c": 5.519, "alpha": 62.06, "beta": 89.14, "gamma": 63.72}, "sites": [["Mn", "2i", 0.1483, 0.2001, 0.4549], ["In", "2i", 0.3575, 0.7776, 0.0812], ["O", "2i", 0.0439, 0.012, 0.2672], ["O", "2i", 0.2443, 0.292, 0.7319], ["O", "2i", 0.4147, 0.3089, 0.2419]], "relaxed_in": "r²SCAN+U (U = 1.7 eV on Mn)", "starting_structure": "a calculated one from the Alexandria database"}, "values": {"band_gap_eV": 3.11, "gap_type": "indirect", "valence_top_at": "Γ", "conduction_bottom_at": "zone-boundary point k = (0.5, 0.5, 0.5)", "least_direct_gap_eV": 3.26, "least_direct_gap_at": "zone-boundary point k = (0.5, 0.5, 0.5)", "band_gap_with_spin_orbit_eV": null, "sizes_of_the_largest_moments_within_atomic_spheres_μB": {"Mn": 3.32}}, "measured": ["Measured on InMnO3 (P63cm): ordered moment 3.25 μB (for Mn, at 1.5 K, by neutron diffraction, on a powder).", "Measured on InMnO3 (hexagonal manganite, P63cm): ordered moment 3.25 μB (for Mn, 1.5 K, neutron powder diffraction)."], "ground_state": {"method": "r²SCAN+U", "program": "dft", "energy_above_hull_meV_per_atom": 55, "band_gap_eV": 1.71, "magnetic_order": "antiferromagnetic"}, "run_times": {"this_property": ["HSE06 single point with band energies (10 atoms, 4×4×4 k-mesh, bands at 1 k-point, spin-polarised): 25 s on 16 vCPUs (AMD EPYC)."]}}